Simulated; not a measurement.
{"series": "XPS lines: Impurities in place of the oxide's cation at interface 1, in a stack of amorphous SiO₂ between W(110) electrodes with 1.8 more O per nm², by the element", "what_changes": "the element. The atom with the hole differs too, as each member says", "about": "These values are gathered from the members' own records, and the series may have further members that aren't given here. A pair of members is compared in the methods that have both. The methods disagree on it if two put it in opposite orders, each by more than any stated margin, and it's otherwise too close to tell if one is within that margin. Signs are counted likewise. A percentage is null where the mean size is within the margin. Agreement between methods doesn't show that they're right.", "quantities": [{"quantity": "the change that the defect makes in an atom's O 1s binding energy, in eV", "methods_and_checks": ["XPS binding energies by ΔSCF in VASP 6.6.1, with plane waves to 420 eV and PAW potentials, in the meta-GGA r²SCAN, the meta-GGA LAK and the GGA PBEsol, each self-consistent. A binding energy is the total energy with one core electron taken from one atom, less the ground state's, with the atoms held. The valence electrons relax about the hole. The hole is spherical and has no spin, and the other core electrons are frozen, so there are no multiplets, spin–orbit splittings, satellites or widths. The structures were relaxed beforehand in our DFT code's r²SCAN. The runs have the one k-point (¼, ¼, 0), 0.2 eV of Gaussian smearing and no spin. The electron goes to the Fermi level, so the cell stays neutral. The hole's periodic images are removed by this study's own model of a Gaussian charge between grounded plates, with the oxide's calculated optical permittivity. The metal's electrons screen the hole, partly on its own atom, whose gain is counted in the bands within about 1 eV of the Fermi level. Holes are made only in the metal and within about 5.5 Å of it, since in so small a cell a further one and its images can pull the oxide's conduction band down to the Fermi level. The defect has the lowest form that a search found near its site, from starts that were built by rule or proposed by learned potentials. It's named as it was built, and its bonds show what it became. Only a few of the added and near atoms have a hole. Most near ones were picked for a bond to an added atom or for the largest change of their potential in our DFT code, so they aren't typical. The Fermi level sets its charge. Its own images are removed by that model too, with the static permittivity and a charge that is fitted to the far atoms' levels. Each binding energy is calculated as a difference from the same line in a gas, and put on an absolute scale by the measured O 1s at 539.9 eV in H₂O (as given in Huang, J. Chem. Theory Comput., 20, 7990, 2024). A shift uses no measured value. Against measurements, this study's HSE06 values (r²SCAN's at metals) were off on average by 0.32 eV (28.4%) in 55 shifts of atoms at interfaces or defects (with the right sign in 50 of the 51 of 0.3 eV or more), 0.33 eV (12.1%) in 16 shifts between layers (with the right sign in 16 of the 16 of 0.3 eV or more) and 0.42 eV (42% of a typical shift of 1 eV) in 38 lines counted from another element's or from a metal's Fermi level. Our marks are 25% with nine right signs in ten for each of the first two groups, and 0.5 eV for the third. By those, the first misses. Without GeO₂'s values, whose miss led us to change Ge's PAW file, the first group was 0.29 eV (26.6%) off, and the first misses. 49 more measured values have no calculated one. A measured peak's assignment to a bonding is itself often inferred, and some were measured on another shell, as Ga's and Ge's 3d. Of the shifts in the first two groups, O's 12 were 0.50 eV (32.1%) off. As a test of the frozen core, HSE06's shifts between gas molecules were set against all-electron ΔSCF in PySCF: O 1s was, on average over 15 shifts, 0.02 eV (1%) off. Each value is one atom's, in one small model, and atoms of one bonding differ by a few tenths of an eV in a glass. The core is frozen but for the hole."], "members": [{"member": "Al in place of Si (built at Si142), 3.0 Å into the amorphous SiO₂ from the electrode's outer plane at interface 1: O139, bonded to the added Al, with bonds to one Al and one Si", "note": "With the defect, 13 bonds beyond the defect's own atoms have formed or broken, so the changes include a rearrangement of the stack.", "r²SCAN": -1.44, "LAK": -1.45, "PBEsol": -1.38}, {"member": "Al in place of Si (built at Si142), 3.0 Å into the amorphous SiO₂ from the electrode's outer plane at interface 1: O83, bonded to the added Al, with bonds to one Al and one Si", "note": "With the defect, 13 bonds beyond the defect's own atoms have formed or broken, so the changes include a rearrangement of the stack.", "r²SCAN": -1.08, "LAK": -1.1, "PBEsol": -1.01}, {"member": "La in place of Si (built at Si142), 3.0 Å into the amorphous SiO₂ from the electrode's outer plane at interface 1: O131, bonded to the added La, with bonds to two Si and one La", "note": "With the defect, La211 lies 1.4 Å from the site of Si142, on which it was put; 9 bonds beyond the defect's own atoms have formed or broken, so the changes include a rearrangement of the stack.", "r²SCAN": 0.77, "LAK": 0.76, "PBEsol": 0.73}, {"member": "La in place of Si (built at Si142), 3.0 Å into the amorphous SiO₂ from the electrode's outer plane at interface 1: O139, bonded to the added La, with bonds to one La and one Si", "note": "With the defect, La211 lies 1.4 Å from the site of Si142, on which it was put; 9 bonds beyond the defect's own atoms have formed or broken, so the changes include a rearrangement of the stack.", "r²SCAN": -2.06, "LAK": -2.09, "PBEsol": -1.98}], "agreement": {"margin": 0.1, "all methods": {"on_each_member's_sign": {"agree": 4, "disagree": 0}, "on_each_pair's_order": {"agree": 6, "disagree": 0}}, "LAK against r²SCAN": {"on_each_member's_sign": {"agree": 4, "disagree": 0}, "on_each_pair's_order": {"agree": 6, "disagree": 0}, "mean_difference": -0.0175, "mean_absolute_difference_as_percent_of_the_mean_size": 1.3, "mean_absolute_difference_in_changes_between_members_as_percent_of_their_mean_size": 0.8}, "PBEsol against r²SCAN": {"on_each_member's_sign": {"agree": 4, "disagree": 0}, "on_each_pair's_order": {"agree": 6, "disagree": 0}, "mean_difference": 0.0425, "mean_absolute_difference_as_percent_of_the_mean_size": 4.7, "mean_absolute_difference_in_changes_between_members_as_percent_of_their_mean_size": 4.2}}}]}